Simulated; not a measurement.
{"formula": "La2Mg3SiP6", "space_group": "Pnma", "property": "refractive index and optical absorption", "method": {"name": "r²SCAN by independent particles, moved to HSE06's gap, without excitons, local fields, phonons or spin–orbit coupling", "program": "dft", "known_error": "In our tests on 54 crystals with direct gaps over 1.2 eV, it missed the refractive index measured below the gap by 3% on average, while Abbe numbers were about a quarter too high, and absorption near the edge was often only half the measured."}, "notes": ["Local fields, which are strong in a molecule or a molecular ion, would lower the index most along its bonds, and can halve the birefringence. r²SCAN misplaces the f levels of La, so the transitions from or to them are unreliable.", "Coordinates of k are in the reciprocal axes of the conventional cell."], "caution": "Some of these results are doubtful; see the notes after them.", "values": {"refractive_index_at_long_wavelengths": 3.4, "electronic_permittivity": 11.6, "refractive_index_at_589_nm": 3.65, "refractive_index_at_589_nm_by_polarisation": {"along a": 3.83, "along b": 3.5, "along c": 3.63}, "birefringence_at_long_wavelengths": 0.083, "birefringence_at_589_nm": 0.332, "abbe_number": null, "onset_of_direct_absorption_at_1_per_μm_eV": 0.68, "onset_above_band_gap_eV": 0.04, "onset_of_direct_absorption_at_10_per_μm_eV": 2.5, "direct_absorption_at_589_nm_per_μm": 8.4, "efficiency_of_an_ideal_solar_cell_0.5_μm_thick_by_direct_absorption_percent": 19.4}, "structure": {"cell": {"a": 11.455, "b": 8.236, "c": 10.75}, "sites": [["La", "8d", 0.0526, 0.004, 0.1782], ["Mg", "4c", 0.1018, 0.25, 0.6066], ["Mg", "8d", 0.2474, 0.5069, 0.921], ["Si", "4c", 0.4037, 0.25, 0.088], ["P", "4c", 0.0884, 0.25, 0.9531], ["P", "4c", 0.0993, 0.25, 0.3696], ["P", "4c", 0.3765, 0.25, 0.8759], ["P", "4c", 0.4095, 0.25, 0.4665], ["P", "8d", 0.1803, 0.5255, 0.67]], "relaxed_in": "r²SCAN", "starting_structure": "a calculated one from the Open Quantum Materials Database"}, "ground_state": {"method": "r²SCAN", "program": "dft", "energy_above_hull_meV_per_atom": 0, "magnetic_order": "none"}, "notes_on_the_results": {"notes": ["Every transition is moved up by 0.22 eV, which makes the least direct gap 0.67 eV, as in HSE06. The band gap in HSE06 is 0.63 eV, and without phonons nothing is absorbed between the two.", "The transition across r²SCAN's least direct gap, at a point near k = (0.22, 0, 0.33), is weak: its Kane energy 2|p|²/m is 0.15 eV, as a mean over polarisations (0.05 along a, 0.00 along b and 0.40 along c). The first transition at that point whose mean Kane energy is 1 eV or more lies 1.83 eV higher.", "Some polarisation reaches 1 per μm at 0.67 eV, and at 0.76 eV all of them do, a spread of 0.09 eV. By axis, it is first reached at 0.76 eV along a, 0.76 eV along b and 0.67 eV along c.", "Up to 8 eV, the mean ε₂, smoothed by 0.1 eV, has peaks of 2.0 at 0.9 eV and 17 at 3.5 eV.", "Light of 589 nm lies above the direct gap, so the index there is the real part of a complex one, which we haven't tested and which can change fast with the wavelength. The mean index rises by 0.5494 from 656 to 486 nm, for an Abbe number of 4.8, which doesn't count, since the crystal absorbs at or near those wavelengths.", "Sunlight (AM1.5G) offers 61.2 mA/cm² above the band gap of 0.63 eV, of which a film 500 nm thick on a mirror, with no reflection at its front, absorbs 58.6. With only the radiative loss of a perfect absorber with that gap, a film's efficiency would be 19.4%.", "The onsets share the error of HSE06's gap. In our tests on 27 semiconductors to which it gave under 1 eV, HSE06 missed the measured gap by 0.2 eV on average.", "The remaining notes are on the crystal's structure and ground state.", "In r²SCAN, a gap as narrow as this crystal's is often half the real one, or less."]}, "run_times": {"this_property": ["HSE06 single point with band energies (48 atoms, 4 k-points, bands at 7 k-points): 92 s on 32 vCPUs (Intel Xeon).", "r²SCAN single point with independent-particle optics (48 atoms, 54 k-points, 459 bands, k·p interpolation between the k-points): 3.2 min on 16 vCPUs (Intel Xeon).", "r²SCAN single point with independent-particle optics (48 atoms, 54 k-points, 1 k-point for the optics, 154 empty bands): 1.9 min on 16 vCPUs (Intel Xeon).", "Together these used 2.2 vCPU-hours."]}}